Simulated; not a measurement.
{"film": "amorphous Ga₂O₃", "defect": "one H in an oxygen vacancy", "method": "Plane-wave PAW DFT in VASP 6.6.1, with the potentials In_d, Ga_d_GW, Zn, O and H, at 450 eV, in a periodic amorphous cell of about 72 metal atoms, made self-consistent at the one k-point (¼, ¼, ¼). Each run begins with a rough one in PBEsol, which in a charged cell gives a BRMIX warning, as it starts from neutral atoms. Every run is a single point at a structure that r²SCAN relaxed in our DFT code, in a cell that a learned potential had quenched. A defect's structure is a minimum from a search about one site. It needn't be the lowest there, nor its charge the stable one. The cell has one defect for about 100 O, and a uniform background cancels any charge. Its O are matched to the perfect film's by the least movement, which also names any vacant site, and a distance from the defect is from the nearest of that site and its H. r²SCAN and LAK are meta-GGAs, and HSE06 is a screened hybrid. A shift is a core electron's binding energy, as XPS sees it, less its element's mean in the perfect cell. An initial-state shift has no hole, and is that of the depth of r²SCAN's 1s level, for the metals too. A shift with the hole comes from the cost in total energy of taking an electron from one atom's O 1s, In 3d, Ga 2p or Zn 2p shell and out of the cell, while the valence electrons relax, without spin, and the atoms and the other core electrons are held. That cost less the 1s level's depth is set against its mean over eight O, or two atoms of that metal, drawn at random from the perfect cell, and the difference is added to the initial-state shift. A defect's cell is aligned with the perfect one on the levels of the half of the atoms that lie furthest from the defect. The atoms described are any hydroxyl's O, the nearest metal to any H on metal and, where electrons are trapped, the nearby metal or pair of metals whose spheres gain most s electrons in r²SCAN. Beside an H, those must also match the metals that hold the electrons in our DFT code. If that leaves no O or no metal, the most changed one is added, which is that within 4 Å whose 1s level the defect moves most, up or down. In, Ga and Zn count as bonded to O within 2.65, 2.35 and 2.5 Å, and to H within 2.45, 2.2 and 2.25, and H to O within 1.3.", "film's_making": "The film is modelled by 8 cubic, periodic and stoichiometric cells of 180 atoms, with no surface and no hydrogen of their own. A learned potential cooled each from a melt, at 10 K/ps from 1,900 to 700 K, at no pressure. r²SCAN relaxed the cells to zero pressure, though a cube keeps a shear stress of about 1 GPa, and aged them: it put a vacancy (neutral, and +2) or a proton at each O, or a hydride beside each metal atom, relaxed, undid that and relaxed again, and kept any form that was over 0.04 eV lower with no O–O or metal–metal bond. A wider search can still find lower ones. A sputtered or ALD film isn't made so, and its structure may differ.", "known_errors": "An initial-state shift can have the wrong sign beside a defect: in our first 450 or so defects, r²SCAN's hole added 0.4 to 1.0 eV at a hydroxyl, and took 0.3 to 1.0 eV from a metal with trapped electrons, 0.2 ± 0.1 from a hydride's metal and 0.1 ± 0.2 from an O beside a vacancy. Beside a charged defect that was alone, with no free carriers, the shifts would be roughly 0.2 eV higher for each positive charge and lower for each negative one, which can be 100% of them, and that isn't added. The few drawn atoms leave the zero of the shifts with a hole unsure by about 0.04 eV, or 8% of a shift of 0.5 eV. In five defects' cells, a cutoff of 600 eV or four k-points moved r²SCAN's shifts by at most 0.01 eV, or 2% of their mean size. Between gases, such shifts were within about 5% of those of PySCF with all electrons, though each metal had only two or three gases. No larger cell was tried, and no second code has repeated a film.", "lab_check": "Against hydroxyls' measured O 1s shifts in eight crystalline hydroxides and oxyhydroxides, r²SCAN's were 14% (0.16 eV) off on average, mostly too small, which passes our bar of 25%. LAK's and HSE06's were 12% off. In amorphous InGaZnO₄, ZnGa₂O₄ and ZnAl₂O₄, seven separations of O 1s from a metal's line, less the same in that metal's own oxide, were 92% (0.23 eV) off in r²SCAN, which misses that bar, though the sources themselves scatter by 0.1 to 0.3 eV. The shifts of metal–metal bonds in GaSe and InSe had the right sign and were 33% too small, but are too few for a test. No shift at a vacancy or a hydride was checked.", "series": "XPS shifts: single H atoms in oxygen vacancies in amorphous Ga₂O₃", "cell": {"name": "cell 2, site 154", "atoms_with_no_defect": "Ga72 O108", "side_Å": 12.88, "film's_density_g/cm³": 5.26}, "charge": "+1", "hydrogen_is": "H on metal", "metals_about_the_vacant_site_in_the_perfect_film": "Ga3", "atoms_within_4_Å_of_the_defect_or_described_below,_by_their_numbers_in_this_cell,_xyz_in_Å": "the vacant site: -0.24 -0.30 -0.02; H 179: 0.00 0.00 0.00; Ga 46: 0.09 -0.35 1.70; Ga 16: -0.56 0.96 -1.37; O 120: -1.88 -0.59 -1.52; O 92: -1.13 -1.79 1.46; Ga 61: -2.32 -1.50 0.07; O 154: 0.49 2.39 -0.65; O 98: 1.55 0.88 1.85; O 100: -1.23 0.70 2.50; Ga 37: 1.60 2.36 0.80; O 125: 0.44 0.62 -2.94; O 111: 1.51 -1.52 2.50; O 119: -2.22 1.93 -1.52; O 87: -1.79 -3.08 -0.94; O 155: -3.50 0.09 0.76; Ga 59: -2.82 1.43 1.81; O 161: 3.21 1.73 -0.38; O 164: 0.22 3.07 2.02; Ga 56: 2.83 -0.20 2.52; Ga 4: -3.30 0.44 -2.31; Ga 26: -2.34 -2.43 -2.60", "atoms": [{"line": "O 1s of atom 155", "is": "the most changed O within 4 Å", "neighbours_(and_how_many_O_each_metal_has)": "Ga at 1.83 Å (4 O), Ga at 1.85 Å (4 O), Ga at 2.10 Å (5 O)", "from_the_defect_Å": 3.38, "in_the_perfect_film": "Ga at 1.79 Å (4 O), Ga at 1.79 Å (4 O)", "moved_from_there_Å": 0.69, "initial-state_shift_in_r²SCAN_eV": 0.29, "of_which_the_change_from_the_perfect_film_eV": 1.01, "shift_with_the_hole_eV": {"r²SCAN": 0.25, "LAK": 0.26, "HSE06": 0.24}}, {"line": "Ga 2p of atom 46", "is": "the nearest metal to an H on metal", "neighbours": "O at 1.87, 1.91, 1.91 and 2.00 Å; H at 1.74 Å; nearest metal Ga at 2.86 Å", "from_the_defect_Å": 1.74, "in_the_perfect_film": "O at 1.85, 1.89, 1.92, 1.92 and 2.02 Å; nearest metal Ga at 2.83 Å", "moved_from_there_Å": 0.1, "initial-state_shift_in_r²SCAN_eV": 0.53, "of_which_the_change_from_the_perfect_film_eV": 0.67, "shift_with_the_hole_eV": {"r²SCAN": 0.34, "LAK": 0.34, "HSE06": 0.37}}], "other_atoms_within_4_Å": {"columns": "the atom (and its neighbours), its distance from the defect in Å, its initial-state shift in r²SCAN, and the change in that from the perfect film, in eV", "rows": ["Ga 16 (4 O and 1 H, was 5 O) 1.77 0.52 0.61", "O 120 (Ga4) 2.24 0.43 0.62", "O 92 (Ga3) 2.29 0.60 0.75", "Ga 61 (5 O) 2.40 0.26 0.44", "O 154 (Ga3) 2.53 0.13 0.15", "O 98 (Ga3) 2.57 0.38 0.12", "O 100 (Ga3) 2.87 -0.26 0.14", "Ga 37 (5 O) 2.96 -0.17 0.03", "O 125 (Ga3) 3.04 0.31 0.09", "O 111 (Ga3) 3.29 0.44 0.20", "O 119 (Ga4) 3.31 -0.25 0.18", "O 87 (Ga3) 3.31 -0.19 0.00", "Ga 59 (4 O) 3.61 -0.33 0.34", "O 161 (Ga3) 3.66 -0.34 0.01", "O 164 (Ga3) 3.68 -0.45 0.01", "Ga 56 (4 O) 3.79 0.30 0.12", "Ga 4 (5 O) 3.89 0.02 0.28", "Ga 26 (5 O) 3.95 0.04 0.20"]}, "initial-state_shifts_in_r²SCAN_of_the_cell's_107_O": {"mean_change_from_the_perfect_film_of_the_12_within_4_Å_eV": 0.28, "greatest_eV": {"here": 0.84, "at_the_same_sites_in_the_perfect_film": 0.86}, "number_over_+0.8_eV": {"here": 2, "at_the_same_sites_in_the_perfect_film": 2}}, "rough_addition_to_the_shifts_beside_the_defect_if_it_were_alone,_with_no_background_or_free_carriers,_as_a_point_charge_in_the_film's_calculated_static_permittivity_eV": 0.23, "mean_seconds_for_one_hole_on_16_vCPUs,_with_the_last_two_starting_from_r²SCAN's_orbitals": {"the start in PBEsol": 285, "r²SCAN": 362, "LAK": 366, "HSE06": 2742}, "run_times": ["r²SCAN ground state, with core levels and field gradients, in VASP, 2 runs (180 atoms): 519 to 594 s each on 16 vCPUs (AMD EPYC, Intel Xeon).", "single points with a core hole in r²SCAN, then LAK, then HSE06, in VASP, 2 runs (180 atoms): 3,566 to 3,949 s each on 16 vCPUs (AMD EPYC).", "LAK ground state, with core levels and field gradients, in VASP (180 atoms): 561 s on 16 vCPUs (Intel Xeon).", "HSE06 ground state, with core levels and field gradients, in VASP (180 atoms): 3,084 s on 16 vCPUs (AMD EPYC)."]}